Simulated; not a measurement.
{"formula": "MgV2O2F6", "space_group": "C2", "property": "orbital make-up of the electronic states", "method": {"name": "r²SCAN+U (U = 1 eV on V), with Löwdin's projections of the states", "program": "our DFT code", "known_error": "In our tests on eleven compounds of Cr to Ni, VASP's U, which acts on other orbitals than our DFT code's, gave the d states 1 to 9 points more of the valence edge, in one made the lowest empty state another band's, and moved the d states' centre up by up to 0.4 eV and the anion's p down by up to 0.6 in the five where those were compared, while another choice of orbitals often changes a share by 10 to 60% of itself."}, "notes": ["Our DFT code projects the states on free atoms' orbitals, made orthogonal by Löwdin's method, and our own script averages over energy, so counts and shares are approximate.", "A shell's centre is the mean energy of the middle 80% of its filled states, over all its element's atoms, and its marks are the means around their 10% and 90% points. Its count includes its share of the bonds, so a formally empty shell has one too.", "What a shell has below the lowest energy that is counted, as in the 2s bands of N, O and F, is left out, so its count can be short.", "Energies are from the valence-band top, and states are counted down to −12 eV. A shell may have gaps between its marks, so its centre is a mean and needn't be a level. Weight in a distant band can pull a mark far out, and the centre too.", "The U lowers the filled states of the shell that it acts on and raises the empty ones, so these figures depend on its size.", "The shares of the highest filled and the lowest empty state are means over any states that are degenerate with them. Those within 0.3 eV can differ, since a flatter band nearby can outweigh that state.", "The rest of the states lies in shells that aren't named, such as most elements' outer s, or in no orbital, as between the atoms. Most metals' empty p shells aren't projected on, so their neighbours' counts and shares take in part of that weight.", "The remaining notes are on the crystal's structure and ground state.", "In our tests on five chlorides and bromides, the gap in r²SCAN with a U was up to 1.5 eV too narrow. We have tested no fluoride, whose gap may be several eV too narrow.", "r²SCAN+U can choose the wrong magnetic order, or give one to a crystal that really has none.", "A U can give moments to a compound with one d electron that really has none, as it does the metal SrVO₃, and VO₂, whose ions really pair."], "caution": "The crystal's structure or ground state is in some doubt; see the notes after the results.", "values": {"filled_shells": {"V 3d": {"electrons_per_atom": 2.9, "centre_eV": -3.45, "lower_mark_eV": -6.0, "upper_mark_eV": -0.1}, "O 2p": {"electrons_per_atom": 4.6, "centre_eV": -3.61, "lower_mark_eV": -5.6, "upper_mark_eV": -2.1}, "F 2p": {"electrons_per_atom": 5.7, "centre_eV": -4.4, "lower_mark_eV": -5.9, "upper_mark_eV": -3.0}}, "shares_within_0.3_eV_of_the_valence_band_top_percent": {"V 3d": 80, "F 2p": 15, "O 2p": 3, "the rest": 1}, "shares_within_0.3_eV_of_the_conduction_band_bottom_percent": {"V 3d": 73, "O 2p": 20, "F 2p": 5, "the rest": 2}, "shares_of_the_highest_filled_state_percent": {"V 3d": 78, "F 2p": 15, "O 2p": 6, "the rest": 1}, "shares_of_the_lowest_empty_state_percent": {"V 3d": 75, "O 2p": 20, "F 2p": 4, "the rest": 1}, "other_spins_edge_below_the_valence_band_top_eV": 1.89, "other_spins_edge_above_the_conduction_band_bottom_eV": 0.86, "top_and_bottom_have_opposite_spins": false}, "structure": {"cell": {"a": 13.388, "b": 4.59, "c": 4.718, "beta": 106.05}, "sites": [["Mg", "2a", 0, 0, 0], ["V", "4c", 0.196, 0.4892, 0.2331], ["O", "4c", 0.2049, 0.2578, 0.5045], ["F", "4c", 0.0852, 0.7399, 0.273], ["F", "4c", 0.0919, 0.2909, 0.9334], ["F", "4c", 0.2015, 0.7887, 0.9177]], "relaxed_in": "r²SCAN+U (U = 1 eV on V)", "starting_structure": "a calculated one from the Materials Project"}, "ground_state": {"method": "r²SCAN+U", "program": "our DFT code", "energy_above_hull_meV_per_atom": 90, "magnetic_order": "ferromagnetic", "kind_of_order_is_decided_in_this_method": false}, "notes_on_the_results": {"notes": ["The remaining notes are on the crystal's structure and ground state.", "Another structure of this formula, one from the Materials Project in space group P1, lies 28 meV per atom below the crystal.", "The magnetic order is undecided, since the lowest states are too close to rank with confidence.", "The electrons with a U may settle in several states, and this is the lowest that a search found in this cell."]}, "run_times": {"this_property": ["Our DFT code, r²SCAN+U single point with density of states (11 atoms, 6×6×6 k-mesh, 2,028-point k-mesh for the density of states, spin-polarised): 2.7 min on 16 vCPUs (Intel Xeon)."]}}